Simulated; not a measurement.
{"formula": "Cs2RbPaS4", "space_group": "P2/m", "property": "Bader charges", "method": {"name": "r²SCAN+rVV10, with Bader's analysis of the density", "program": "our DFT code", "known_error": "In our tests on over 100 crystals, our DFT code's and VASP's mean charges of an element differed by 0.01 e in the median, and by about 0.3 e at most, in perchlorates, where our DFT code's match a calculation with all the electrons."}, "notes": ["Sites are numbered by element in the order of the structure's list, and are given only where an element's atoms differ by 0.05 e or more.", "A Bader charge is not an oxidation state: in a salt it's usually smaller, and in an alloy it also counts how the atoms share the space.", "Our own script averages the atoms' charges, and gives any maximum of the density on a bond between two like atoms of a non-metal or metalloid to those atoms.", "The values leave out spin–orbit coupling.", "The remaining notes are on the crystal's structure and ground state.", "Few compounds of Pa have been made, so a missing competing phase is likelier than usual.", "The gap in r²SCAN+rVV10 is typically 20 to 30% too narrow, by our tests.", "With spin–orbit coupling a gap in r²SCAN+rVV10 is usually too narrow, so it needn't be nearer the real one than the gap without."], "structure": {"cell": {"a": 7.929, "b": 4.242, "c": 8.303, "beta": 107.86}, "sites": [["Cs", "1a", 0, 0, 0], ["Cs", "1e", 0.5, 0.5, 0], ["Rb", "1f", 0, 0.5, 0.5], ["Pa", "1g", 0.5, 0, 0.5], ["S", "2m", 0.2995, 0, 0.6874], ["S", "2n", 0.31, 0.5, 0.3161]], "relaxed_in": "r²SCAN+rVV10", "starting_structure": "a calculated one from the Alexandria database"}, "values": {"mean_charges_e": {"Cs": 0.8, "Rb": 0.79, "Pa": 2.35, "S": -1.18}, "charges_of_unlike_sites_e": {"Cs1": 0.83, "Cs2": 0.77, "S1": -1.15, "S2": -1.21}, "mean_basin_volumes_Å3": {"Cs": 39.7, "Rb": 27.1, "Pa": 19.6, "S": 34.6}}, "ground_state": {"method": "r²SCAN+rVV10", "program": "our DFT code", "energy_above_hull_meV_per_atom": 0, "magnetic_order": "none"}, "run_times": {"this_property": ["Our DFT code, r²SCAN+rVV10 single point with Bader charges (8 atoms, 144 k-points): 63 s on 4 vCPUs (Intel Xeon)."]}}